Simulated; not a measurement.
{"formula": "Ag8GeS6", "space_group": "Pna2_1", "property": "relaxed structure and ground state", "method": {"name": "PBEsol", "program": "dft", "in_general": "The crystal is relaxed with density functional theory in a plane-wave PAW code, using PBEsol, a GGA functional, with spin. DFT starts from a learned potential's guess (PET-MAD or PET-OMat) where that lies near the starting structure, and from the starting structure too where the guess goes far. A few collinear magnetic orders are tried wherever a moment survives, and the relaxation keeps the starting symmetry unless such an order lowers it. All this is at 0 K, for perfectly ordered crystals, without zero-point energy, spin–orbit coupling, a Hubbard U or long-range dispersion forces."}, "structure": {"cell": {"a": 14.923, "b": 7.355, "c": 10.466}, "sites": [["Ag", "4a", 0.0122, 0.0237, 0], ["Ag", "4a", 0.0607, 0.238, 0.2209], ["Ag", "4a", 0.0669, 0.5832, 0.8972], ["Ag", "4a", 0.092, 0.6095, 0.5831], ["Ag", "4a", 0.1333, 0.2823, 0.7535], ["Ag", "4a", 0.2211, 0.0105, 0.9666], ["Ag", "4a", 0.2305, 0.882, 0.567], ["Ag", "4a", 0.2411, 0.6442, 0.7867], ["Ge", "4a", 0.1233, 0.7336, 0.2331], ["S", "4a", 0.0023, 0.7272, 0.1093], ["S", "4a", 0.114, 0.8406, 0.7507], ["S", "4a", 0.1185, 0.2789, -0.0106], ["S", "4a", 0.1219, 0.4941, 0.3634], ["S", "4a", 0.1281, 0.9789, 0.3594], ["S", "4a", 0.242, 0.7313, 0.1056]], "relaxed_in": "PBEsol", "starting_structure": "a measured one from the Crystallography Open Database", "before_relaxation": {"space_group": "Pna2_1", "cell": {"a": 15.149, "b": 7.476, "c": 10.589}, "sites": [["Ag", "4a", 0.0169, 0.0104, 0], ["Ag", "4a", 0.0622, 0.2257, 0.2348], ["Ag", "4a", 0.0677, 0.5617, 0.9165], ["Ag", "4a", 0.0813, 0.5908, 0.5939], ["Ag", "4a", 0.127, 0.2231, 0.7741], ["Ag", "4a", 0.2237, 0, 0.9797], ["Ag", "4a", 0.2273, 0.8842, 0.5822], ["Ag", "4a", 0.2412, 0.6277, 0.8034], ["Ge", "4a", 0.1243, 0.7285, 0.2495], ["S", "4a", 0.0046, 0.73, 0.1295], ["S", "4a", 0.1136, 0.8131, 0.763], ["S", "4a", 0.1224, 0.2668, 0.009], ["S", "4a", 0.1225, 0.49, 0.3725], ["S", "4a", 0.1274, 0.9684, 0.3741], ["S", "4a", 0.2418, 0.7335, 0.1275]]}}, "values": {"volume_Å3_per_atom": 19.15, "density_g_per_cm3": 6.52, "formation_energy_eV_per_atom": -0.139, "band_gap_eV": 0.54, "least_direct_gap_eV": 0.54, "magnetic_order": "none"}, "measured": ["Measured at an unlisted temperature: a = 15.149 Å, b = 7.476 Å and c = 10.589 Å (Eulenberger, Monatshefte für Chemie - Chemical Monthly, 1977; COD 9009692). The relaxed volume is 4.2% smaller. In the measured cell, the relaxed fractional coordinates put the farthest atom 0.46 Å from its measured place. One Ag atom's 3 nearest Ag in the measured crystal lie at a mean of 3.10 Å, and in the relaxed one the same atoms lie at a mean of 2.93 Å. Either the calculation or the measurement may be at fault, since published coordinates are often much less sure than the cell."], "notes_on_the_results": {"notes": ["Relaxed Ag₈GeS₆: space group Pna2_1, 60 atoms in the primitive cell, 19.15 Å³ per atom, 6.52 g/cm³", "Neighbours: Ag1 has 5 S (3 at 2.46 to 2.56 and 2 at 3.31 to 3.38 Å) and 3 Ag (1 at 2.89, 1 at 3.14 and 1 at 3.23 Å). Ag2 has 4 S at 2.57 to 2.69 Å and 4 Ag at 2.89 to 3.11 Å. Ag3 has 4 S at 2.54 to 2.90 Å and 3 Ag (1 at 2.85, 1 at 2.88 and 1 at 2.96 Å) [AgS₄, with angles of 80 to 143°]. Ag4 has 3 S (1 at 2.46, 1 at 2.49 and 1 at 2.86 Å, the nearest two 150° apart) and 5 Ag at 2.88 to 3.13 Å [1 more S at 3.39 Å]. Ag5 has 4 S (3 at 2.45 to 2.53 and 1 at 3.26 Å) and 4 Ag at 2.85 to 3.27 Å. Ag6 has 4 S (3 at 2.51 to 2.58 and 1 at 3.04 Å) and 3 Ag (1 at 3.02, 1 at 3.13 and 1 at 3.14 Å) [AgS₄, with angles of 94 to 131°]. Ag7 has 4 S at 2.51 to 2.75 Å and 3 Ag (1 at 2.88, 1 at 2.89 and 1 at 3.02 Å) [AgS₄, with angles of 87 to 143°]. Ag8 has 4 S (2 at 2.41 to 2.42 and 2 at 3.38 to 3.40 Å, the nearest two 169° apart) and 6 Ag at 2.88 to 3.30 Å [1 more S at 3.59 Å]. Ge has 4 S (2 at 2.22, 1 at 2.23 and 1 at 2.24 Å) [GeS₄ tetrahedron, angles 106 to 113°]. S1 and S5 have 1 Ge at 2.22 to 2.24 Å and 4 Ag at 2.42 to 2.86 Å. S2 has 9 Ag (5 at 2.41 to 2.69 and 4 at 3.04 to 3.38 Å). S3 has 6 Ag at 2.46 to 2.59 Å. S4 has 1 Ge at 2.23 Å and 5 Ag (3 at 2.49 to 2.58, 1 at 2.90 and 1 at 3.38 Å). S6 has 1 Ge at 2.22 Å and 4 Ag (3 at 2.45 to 2.63 and 1 at 3.40 Å). The shortest Ag–Ge distance is 3.64 Å.", "DFT ends in this structure both from the starting structure and from a learned potential's guess.", "Formation energy: −0.139 eV per atom, from fcc Ag (space group Fm-3m), Ge (space group Fd-3m) and orthorhombic S₈ (space group Fddd).", "Magnetism: no moments survive from a start with parallel spins.", "Band gap (PBEsol): 0.54 eV, direct, at Γ."]}, "run_times": {"this_calculation": ["The learned potential PET-MAD, first guess at the structure, which DFT may not use (60 atoms): 21 s on 4 vCPUs (AMD EPYC).", "PBEsol single point, 5 runs (60 atoms): from 38 s (36 k-points) to 62 s (12 k-points, spin-polarised) on 16 vCPUs, summing to 4.7 min.", "PBEsol relaxation, 2 runs (60 atoms, 8 steps): 63 s (12 k-points) and 69 s (16 k-points) on 16 vCPUs (AMD EPYC).", "PBEsol single point with band energies, 2 runs (60 atoms, 24 k-points): 1.7 min (bands at 17 k-points) and 2.2 min (bands at 64 k-points) on 16 vCPUs.", "Together these used 2.9 vCPU-hours."]}}